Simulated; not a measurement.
{"formula": "CaYbI4", "space_group": "C2/m", "property": "refractive index and optical absorption", "method": {"name": "r²SCAN+rVV10 by independent particles, moved to HSE06's gap, without excitons, local fields, phonons or spin–orbit coupling", "program": "dft", "known_error": "We have no test on compounds of ytterbium, and in our tests on 54 other crystals with direct gaps over 1.2 eV, it missed the refractive index measured below the gap by 3% on average."}, "notes": ["The onsets share the error of HSE06's gap. In our tests on two compounds of divalent ytterbium, HSE06's gap without spin–orbit coupling was 0.3 and 0.85 eV narrower than the measured one.", "HSE06 puts ytterbium's filled 4f levels too high, so a gap that starts from them is too narrow, and far too narrow with the coupling.", "Coordinates of k are in the reciprocal axes of the conventional cell.", "The remaining notes are on the crystal's structure and ground state.", "r²SCAN binds trivalent Yb too weakly, by about 0.6 eV for each Yb atom beyond its usual error, and divalent YbCl₂ by 0.4, in our tests against measurement.", "r²SCAN puts ytterbium's filled 4f states too high, so the real gap may be much wider than r²SCAN's.", "The ground state's two gaps alone don't show whether spin–orbit coupling has inverted the bands.", "With spin–orbit coupling a gap in r²SCAN+rVV10 is usually too narrow, unless the bands are inverted, so it needn't be nearer the real one than the gap without."], "caution": "Some of these results are doubtful; see the notes after them.", "structure": {"cell": {"a": 15.936, "b": 4.435, "c": 7.684, "beta": 118.84}, "sites": [["Ca", "2a", 0, 0, 0], ["Yb", "2d", 0, 0.5, 0.5], ["I", "4i", 0.1275, 0, 0.4624], ["I", "4i", 0.3725, 0, 0.0407]], "relaxed_in": "r²SCAN+rVV10", "starting_structure": "a calculated one from the Open Quantum Materials Database"}, "values": {"refractive_index_at_long_wavelengths": 1.9, "electronic_permittivity": 3.61, "refractive_index_at_589_nm": 1.96, "refractive_index_at_589_nm_by_polarisation": {"perpendicular to the bc plane": 1.9, "along b": 1.98, "along c": 1.98}, "birefringence_at_long_wavelengths": 0.056, "birefringence_at_589_nm": 0.081, "abbe_number": 18, "onset_of_direct_absorption_at_1_per_μm_eV": 3.14, "onset_above_band_gap_eV": 0.04, "onset_of_direct_absorption_at_10_per_μm_eV": 3.33, "direct_absorption_at_589_nm_per_μm": 0, "efficiency_of_an_ideal_solar_cell_0.5_μm_thick_by_direct_absorption_percent": 3.2}, "ground_state": {"method": "r²SCAN+rVV10", "program": "dft", "energy_above_hull_meV_per_atom": 0, "magnetic_order": "none"}, "notes_on_the_results": {"notes": ["The shift to HSE06's gap, of 2.21 eV, is probably set by d or f levels. It would then be false for the other transitions, and this spectrum far from the real one.", "Every transition is moved up by 2.21 eV, which makes the least direct gap 3.12 eV, as in HSE06. That is also its band gap, to within 0.02 eV.", "The transition across r²SCAN+rVV10's least direct gap, at the zone-boundary point k = (1, 0, 0), is weak: its Kane energy 2|p|²/m is 0.07 eV, as a mean over polarisations. That is summed over the 3 transitions within about 0.03 eV of the lowest. No transition at that point up to 3.0 eV higher has a mean Kane energy of 1 eV.", "Some polarisation reaches 1 per μm at 3.12 eV, and at 3.24 eV all of them do, a spread of 0.12 eV. The first polarisation lies along b and the last perpendicular to the bc plane, 90° apart.", "Up to 10 eV, the mean ε₂, smoothed by 0.1 eV, has peaks of 1.1 at 3.4 eV, 0.37 at 5.5 eV, 5.9 at 7.5 eV and 7.6 at 9.0 eV.", "Sunlight (AM1.5G) offers 1.3 mA/cm² above the band gap of 3.10 eV, of which a film 500 nm thick on a mirror, with no reflection at its front, absorbs 1.2. With only the radiative loss of a perfect absorber with that gap, a film's efficiency would be 3.2%. That is as uncertain as the absorption near the edge.", "The shift exceeds the gap that it corrects, so the strength of the absorption near the edge is uncertain. Local fields would lower the index and the absorption most for light polarised perpendicular to its layers. In our tests on four layered semiconductors, that index less the one within the layers was 0.2 to 0.6 too high, so a large birefringence may be half the real one, and a small one many times too small or of the wrong sign. If p, d or f levels of I form a band edge, spin–orbit coupling mixes them, which can brighten a weak or forbidden transition, though not one that parity forbids, and can shrink the spread between polarisations. r²SCAN+rVV10 misplaces the f levels of Yb, so the transitions from or to them are unreliable.", "Spin–orbit coupling, which is left out, narrows the least direct gap by 0.61 eV, and may move the onsets by as much. The Abbe number would be lower, with the edge so near to blue light. A solar cell's efficiency could be far from this one."]}, "run_times": {"this_property": ["HSE06 single point with band energies (6 atoms, 72 k-points, bands at 5 k-points): 3.1 min on 16 vCPUs (Intel Xeon).", "r²SCAN+rVV10 single point with independent-particle optics (6 atoms, 135 k-points, 102 bands, k·p interpolation between the k-points): 2.0 min on 4 vCPUs (Intel Xeon).", "r²SCAN+rVV10 single point with independent-particle optics (6 atoms, 135 k-points, 1 k-point for the optics, 22 empty bands): 64 s on 4 vCPUs (Intel Xeon).", "Together these used 62 vCPU-minutes."]}}